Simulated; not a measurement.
{"formula": "InS", "space_group": "Pnnm", "property": "barrier to an atom's migration", "of": {"atom": "S", "mechanism": "interstitial", "path": "the easiest that leads in all three directions"}, "method": {"name": "r²SCAN in a supercell, on paths from nudged elastic bands in the learned potential PET-MAD", "program": "The DFT code, with UPET 0.3.1 and ASE 3.30 for the paths", "known_error": "For insulators' own interstitials we have compared only four barriers with measurements, and plain r²SCAN was 0.2 to 0.4 eV too low for F in three fluorites, and 0.06 for Ag in AgBr; the highest of those barriers is about 1.0 eV."}, "notes": ["The barrier is the least energy, above the lowest form of one isolated interstitial, at which the hops that were found join into one network in three directions. The energy to make the interstitial, its binding to other defects, and zero-point motion are left out.", "The supercell has 64 atoms and repeats every 12.3 Å, with the crystal's lattice held. The supercell is neutral, but its interstitial may pass charge to the crystal's bands, and a real one may be charged.", "The potential's own figures, the hops' lengths and the size corrections come from structures that the learned potential PET-MAD relaxed and DFT didn't. The potential was trained on r²SCAN.", "Each energy has its own size correction, for the strain between the defect and its periodic copies, which the potential finds in a cell of 320 atoms.", "The limiting hop is that of DFT's path, and needn't be the one that sets the potential's own barrier.", "For such a defect a potential can be much farther from DFT than for a simple ion in a salt.", "The search follows a limited number of forms and hops, and can miss a lower path.", "Fixed settings of the search for hops, unless a run says otherwise: BFGS relaxes the defect's forms to 0.015 eV/Å or for 150 steps, whichever comes first. Each hop is first relaxed halfway along, in up to 5 of the roomiest ways past the atoms in between. Only hops that may bear on a barrier, and a few more, get a band, by one of those ways. Another way gets one only if its middle lies below that band's top, so a lower way can be missed. A band starts with 5 to 9 images between its ends, and has springs of 1 eV/Å² and the improved tangent. FIRE moves it to 0.3 eV/Å or for 25 steps, and then, with its top image climbing and looser limits for the others, to 0.04 eV/Å or for 80 steps. A band that passes a resting place is split there. A top image that hasn't settled is then moved on its own, by BFGS. A hop is given up if its ends relax to other places, if over 0.12 eV/Å is left on its top image, or if an atom jumps over 2.2 Å between images. In a larger cell BFGS relaxes each form and saddle to 0.01 eV/Å or for 110 steps, with a saddle kept from moving along its unstable mode, or along its band if none is found. It counts as lost there if its fastest atom's distance to one of its 4 nearest neighbours changes by over 0.3 Å. Any band still running 120 minutes into the search is stopped, and so is any relaxation at 180 minutes.", "Fixed settings of the denser bands in PET-MAD: up to 12 hops that still have no saddle, and may decide the easiest path or the barrier that was asked for, get such bands from two starts, and keep the lower. Those have 7 to 35 images between their ends, whatever number the run has set, and springs of 5 eV/Å². FIRE moves them whole for up to 250 steps, and only then do their top images climb, by BFGS. They are given up 220 minutes into the search, and in this potential the search's other two limits on time are 180 minutes longer than usual.", "Fixed settings of DFT's correction of a hop: it takes up to 10 quasi-Newton steps, which start from the potential's force constants and move no atom over 0.2 Å. They end once the next is predicted to change the energy by under 0.02 eV, or 0.06 after the last that is allowed, and that change is added. A saddle whose first forces reach 0.15 eV/Å (rms) is also tested by a step off it, if any step is left.", "The remaining notes are on the crystal's structure and ground state.", "The gap in r²SCAN is typically 20 to 30% too narrow, by our tests."], "values": {"barrier_in_all_three_directions_eV": 1.56, "hops_calculated_in_DFT": [{"between": "form C and form E", "atoms_move_by_Å": [1.95, 1.39, 0.95], "saddle_above_the_lowest_form_eV": 1.56}, {"between": "form C and form E", "atoms_move_in_step": false, "atoms_move_by_Å": [2.5, 0.95, 0.77], "saddle_above_the_lowest_form_eV": 1.56}, {"between": "form A and form E", "atoms_move_by_Å": [2.54, 0.95], "saddle_above_the_lowest_form_eV": 1.57}, {"between": "form D and form E", "atoms_move_by_Å": [2.07, 1.19, 0.95], "saddle_above_the_lowest_form_eV": 1.57}, {"between": "form B and form E", "atoms_move_in_step": false, "atoms_move_by_Å": [2.42, 0.95], "saddle_above_the_lowest_form_eV": 1.58}], "neighbours_of_the_atom_that_moves_farthest": {"at_the_limiting_saddle": "2 In at 2.44 to 2.76 Å and 2 S at 2.28 to 2.49 Å", "nearest_other_atom_there": "In at 3.22 Å", "nearest_In_there_had_they_not_moved": "1.86 to 2.48 Å"}, "size_correction_in_the_barrier_eV": 0.14, "by_the_learned_potential_alone": {"barrier_in_all_three_directions_eV": 1.48, "energies_along_the_limiting_hop_without_size_correction_eV": [0.85, 0.87, 0.96, 1.06, 1.1, 1.08, 1.02, 0.97, 0.92, 0.89, 0.87, 0.87, 0.88, 0.87, 0.87, 0.87, 0.87, 0.87, 0.89, 0.92, 0.96, 1.06, 1.16, 1.22, 1.23, 1.22, 1.26, 1.36, 1.31, 1.17, 1.08, 0.98, 0.89, 0.86], "limiting_hop_bows_by_Å": 0.9}}, "structure": {"cell": {"a": 4.706, "b": 10.657, "c": 3.964}, "sites": [["In", "4g", 0.124, 0.1194, 0], ["S", "4g", 0.042, 0.6552, 0]], "relaxed_in": "r²SCAN", "starting_structure": "a calculated one from the Materials Project"}, "ground_state": {"method": "r²SCAN", "program": "dft", "energy_above_hull_meV_per_atom": 0, "magnetic_order": "none"}, "notes_on_the_results": {"notes": ["As the potential relaxes it, without DFT, the interstitial can rest in several forms. Form A is at (0.91, 0.03, 0.21), with 2 In at 2.33 Å and 3 S at 3.05 to 3.45 Å. Form B, which is 0.87 eV higher, is at (0.21, 0.40, 0.00), with 2 In at 2.74 Å and 1 S at 2.02 Å. Form C, which is 0.95 eV higher, is a pair of S atoms 2.03 Å apart, in place of one on a site of S. Form D, which is 0.97 eV higher, is a pair of S atoms 2.02 Å apart, in place of one on a site of S. Form E, which is 0.97 eV higher, is a pair of S atoms 2.05 Å apart, in place of one on a site of S.", "For the interstitial, DFT's energy is that of a structure which the potential relaxed and DFT didn't, since DFT's forces on it were already small. The path also needs 4 other kinds of hop, with lower saddles, which this calculation left to the potential.", "In the potential, and before any correction for the cell's size, the limiting hop has a resting place on the way, 0.49 eV below the saddle.", "The interstitial and the saddle were both started with a spin, and ended with none.", "On the potential's interstitial and saddle, r²SCAN found forces of 0.06 eV/Å (rms). Relaxing the saddle in r²SCAN moved atoms by up to 0.07 Å. That took 1 step for the saddle.", "Of 40 candidate hops, the potential has a finished band for 29. The search dropped 11 of the 40 beforehand, for lying over about 5 eV halfway or for sliding to another resting place. With no correction for the cell's size, it has the limiting hop's top at 1.36 eV. The lowest hops that this calculation left to the potential are one from form A to form A, of 1.01 Å in the ab plane, with its top at 0.01 eV; one from form A to form A, of 1.66 Å along c, at 0.11 eV; one from form B to form E, in which 2 atoms move together, by 1.12 and 0.88 Å, at 0.89 eV.", "The easiest path, which crosses the crystal along c, takes 0.95 eV, by a calculation that rests partly on structures which only the potential relaxed.", "In the supercell the potential has 0.97 eV for the saddle that limits its own easiest path, and on the same structures, with no atom moved, a second potential, PET-OMat, has 0.74 eV.", "The remaining notes are on the crystal's structure and ground state.", "The crystal's relaxation began in space group P2_1/c with 8 atoms in the primitive cell, and ended within 0.03 Å of the higher symmetry of space group Pnnm."]}, "run_times": {"this_property": ["The learned potential PET-MAD, relaxations and nudged elastic bands for an interstitial's hops, then single points of the smaller cell in PET-OMat (65 atoms, at least 29 paths, minima and saddles relaxed again with 321 atoms): 4.0 h on 16 vCPUs (AMD EPYC).", "The learned potential PET-MAD, finite-difference Hessian to precondition DFT's steps, 6 runs (65 atoms): 41 to 58 s each on 4 vCPUs, summing to 4.8 min.", "r²SCAN single point, 11 runs (65 atoms, 1 k-point, spin-polarised): 10 to 42 s each on 16 vCPUs, summing to 4.3 min.", "Together these used 65 vCPU-hours."]}}